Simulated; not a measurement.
{"formula": "Sb2Te2Se", "space_group": "R-3m", "property": "sound speeds, the Debye temperature, and rough estimates of the thermal conductivity", "method": {"name": "Christoffel's equation for sound, starting from the crystal as relaxed in PBE", "program": "dft", "run_in": "PBE", "by_quantity": ["Debye temperature, longitudinal speed of sound, transverse speed of sound: PBE, from the elastic constants"], "in_general": "The elastic constants, from strained cells in the ground state's own method, give the speeds and the Debye temperature. Cahill's model gives the conductivity of a glass, and Slack's formula a rough one for the crystal, with no scattering calculated and the anharmonicity guessed from Poisson's ratio. In our test on 51 measured crystals, with r²SCAN's elastic constants, Slack's was typically off by a factor of 2.6, either way. The ground state's own program gives the stresses. Our own scripts fit the elastic constants to them, and apply the published formulas.", "caveats": ["PBE has no long-range dispersion forces, so any speed that rests on contacts between neutral layers, chains or molecules is unsure."]}, "notes": ["PBE has no long-range dispersion forces, so any speed that rests on contacts between neutral layers, chains or molecules is unsure."], "structure": {"cell": {"a": 4.242, "c": 31.738}, "sites": [["Sb", "6c", 0, 0, 0.3902], ["Te", "6c", 0, 0, 0.2217], ["Se", "3a", 0, 0, 0]], "relaxed_in": "PBE", "starting_structure": "a measured one from the Crystallography Open Database"}, "values": {"longitudinal_sound_speed_of_a_polycrystal_in_km/s": 2.18, "shear_sound_speed_of_a_polycrystal_in_km/s": 1.33, "Debye_mean_of_the_sound_speeds_in_km/s": 1.2, "highest_sound_speed_in_any_direction_in_km/s": 3.34, "lowest_sound_speed_in_any_direction_in_km/s": 0.85, "acoustic_impedance_of_a_polycrystal_in_MRayl": 12.7, "Debye_temperature_from_the_elastic_constants_in_K": 111, "least_lattice_thermal_conductivity_at_300_K_by_Cahill's_model_in_W/(m_K)": 0.26, "lattice_thermal_conductivity_at_300_K_by_Slack's_formula_in_W/(m_K)": 1.1}, "notes_on_the_results": {"notes": ["Sound, from the elastic constants by the DFT code's PBE: in a polycrystal 2.18 km/s lengthwise and 1.33 in shear, from a bulk modulus of 13.9 GPa, a shear modulus of 10.2 GPa and a density of 5.82 g/cm³. Its acoustic impedance is 12.7 MRayl.", "The three waves' speeds in km/s are 3.33, 2.08 and 0.85 along a; 1.12, 0.87 and 0.87 along c. Over all directions they range from 0.85 to 3.34.", "Debye temperature: 111 K, from a mean speed of 1.20 km/s, which is over the single crystal's directions and weights the slowest waves most.", "Cahill's model gives 0.26 W/(m K) at 300 K for the conductivity that its lattice would have as a glass, which is roughly the least that it could have.", "Slack's formula gives 1.1 W/(m K) at 300 K, for 5 atoms in the primitive cell and a Grüneisen parameter of 1.30, which is only guessed from Poisson's ratio, 0.20. No scattering of phonons was calculated."]}, "run_times": {"this_calculation": ["PBE relaxation in a fixed cell for the elastic constants, 5 runs (5 atoms, 16×16×16 k-mesh): from 34 s (3 steps) to 77 s (4 steps) on 16 vCPUs (AMD EPYC), summing to 4.9 min.", "PBE single point for the elastic constants (5 atoms, 16×16×16 k-mesh): 6 s on 16 vCPUs (AMD EPYC).", "Together these used 79 vCPU-minutes."]}}